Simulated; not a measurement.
{"material": "amorphous La₀.₈Y₀.₂O₁.₅ on Ge", "family": "amorphous insulators on silicon, germanium and other cubic channels", "design": {"channel": "Ge", "host": "La", "guest": "Y", "share": 0.2, "nitrogen": 0}, "what": "one cell of amorphous La₀.₈Y₀.₂O₁.₅", "formula": "La29Y7O54", "method": "Quenched from the melt with the learned potential PET-MAD, which also gave the vibrations, and relaxed with its cell in r²SCAN (our DFT code). The gap with vibrations is from one snapshot, so its difference from the gap at rest is noisy. A gap is at Γ. It passes over one filled level for every 20 anions, and up to as many empty ones that are spread over fewer than ten atoms. The optical permittivity is from r²SCAN in VASP.", "check_against_measurements": {"summary": "This method failed its check, against internal photoemission from one group on 12 channels and photoemission from seven groups on silicon. Between channels, a change in the insulator's conduction edge over the channel's valence edge was 0.68 eV off (root mean square), where 0.5 was allowed and predicting no change gives 0.70. A change of insulator was 0.69 eV off for electrons, against 0.64, and 0.87 for holes, against 0.92. Without silica, both were about twice as far off as predicting no change. Against internal photoemission, the conduction edges of insulators other than silica lay 0.5 eV too low on silicon, on average, and 0.5 eV too high on germanium. Barriers for holes were 0.7 eV too high on average, and Al₂O₃'s and HfO₂'s on silicon 0.9 to 2.3 eV too high. Nine of the alloy channels weren't compared, SiGe among them. The channel's gap, which the barrier for electrons subtracts, is unchecked, as are the density, the permittivity and the bonds.", "properties": {}}, "caveats": ["By our own rule, a cell is partly crystallised if its cations' strongest Bragg peak is over half a perfect crystal's. Glassy ones have 0.15 to 0.4 of it, and some lie between.", "The hybrid's gaps of these glasses can miss those of real films by about 2 eV either way. Silica's is 9.9 eV against a measured 8.9 (Afanas'ev and Stesmans, 2000)."], "quench_ps": 13.8, "partly_crystallised": true, "density_g_cm3": 6.034, "optical_permittivity_zz": 4.222, "gap_ev": {"r2scan": 3.674, "hse06": 4.633, "dielectric_dependent_pbe0": 5.256, "dielectric_dependent_pbe0_with_vibrations": 4.887}, "cations": {"La": {"anions_around": 6.207, "median_bond_angstrom": 2.46}, "Y": {"anions_around": 5.857, "median_bond_angstrom": 2.282}}, "largest_force_left_ev_angstrom": 0.035, "structure_from_learned_potential": {"lattice_angstrom": [[11.491, 0.0, 0.0], [0.0, 11.491, 0.0], [0.0, 0.0, 11.491]], "sites_fractional": [["O", 0.9086, 0.2565, 0.1997], ["La", 0.4606, 0.8218, 0.7878], ["O", 0.0124, 0.5137, 0.9969], ["O", 0.7759, 0.8564, 0.6276], ["La", 0.6438, 0.6001, 0.9631], ["Y", 0.6544, 0.9994, 0.642], ["O", 0.3955, 0.5371, 0.9709], ["O", 0.4436, 0.1151, 0.336], ["La", 0.1321, 0.0001, 0.4414], ["Y", 0.9053, 0.7896, 0.7493], ["La", 0.7904, 0.3124, 0.0314], ["La", 0.705, 0.2938, 0.7331], ["O", 0.5358, 0.8373, 0.5942], ["O", 0.7243, 0.7655, 0.1146], ["La", 0.9845, 0.0674, 0.1767], ["La", 0.901, 0.6823, 0.0764], ["O", 0.6555, 0.967, 0.4117], ["La", 0.958, 0.1012, 0.7933], ["O", 0.5462, 0.6218, 0.7558], ["O", 0.1457, 0.204, 0.7497], ["O", 0.0311, 0.8962, 0.299], ["O", 0.2712, 0.7597, 0.8292], ["La", 0.6354, 0.7636, 0.29], ["O", 0.5472, 0.5876, 0.1686], ["O", 0.2737, 0.8838, 0.1032], ["La", 0.4668, 0.2633, 0.4975], ["La", 0.6689, 0.4617, 0.2928], ["O", 0.5451, 0.0375, 0.0936], ["O", 0.2832, 0.9051, 0.5492], ["Y", 0.1699, 0.7674, 0.6509], ["O", 0.3596, 0.4288, 0.5745], ["La", 0.3535, 0.5735, 0.4172], ["La", 0.6653, 0.674, 0.5893], ["O", 0.7352, 0.4369, 0.8671], ["La", 0.1549, 0.3639, 0.612], ["O", 0.9455, 0.3706, 0.6312], ["O", 0.207, 0.4363, 0.8087], ["La", 0.4967, 0.1406, 0.9198], ["O", 0.0818, 0.0794, 0.9873], ["O", 0.6087, 0.3132, 0.1488], ["O", 0.9598, 0.0974, 0.4123], ["O", 0.1922, 0.0792, 0.2641], ["Y", 0.1778, 0.9169, 0.9325], ["La", 0.4149, 0.402, 0.1235], ["O", 0.0555, 0.6652, 0.7741], ["O", 0.5614, 0.6074, 0.4213], ["O", 0.6993, 0.1865, 0.8971], ["O", 0.0127, 0.8211, 0.5514], ["O", 0.8538, 0.4607, 0.3754], ["La", 0.1811, 0.6025, 0.9307], ["O", 0.3983, 0.3913, 0.3291], ["La", 0.9254, 0.4983, 0.8001], ["La", 0.4123, 0.7298, 0.1059], ["O", 0.187, 0.3713, 0.1373], ["O", 0.817, 0.6785, 0.8864], ["O", 0.0851, 0.3744, 0.4032], ["O", 0.1108, 0.9476, 0.747], ["O", 0.4476, 0.8561, 0.281], ["O", 0.8736, 0.937, 0.8717], ["La", 0.2287, 0.2696, 0.3131], ["La", 0.8574, 0.9108, 0.4439], ["O", 0.7922, 0.7237, 0.4066], ["O", 0.3556, 0.2076, 0.0604], ["La", 0.6442, 0.1252, 0.2593], ["La", 0.4126, 0.4706, 0.7679], ["La", 0.9668, 0.6097, 0.4687], ["La", 0.7051, 0.9313, 0.9909], ["O", 0.0116, 0.639, 0.2568], ["La", 0.1474, 0.277, 0.9509], ["O", 0.5035, 0.2916, 0.7538], ["O", 0.8517, 0.6163, 0.6419], ["O", 0.7954, 0.1359, 0.6433], ["La", 0.2799, 0.0715, 0.6879], ["O", 0.2819, 0.6382, 0.2322], ["O", 0.4816, 0.0846, 0.5922], ["Y", 0.3652, 0.0365, 0.1728], ["O", 0.5462, 0.7797, 0.9604], ["O", 0.6625, 0.2822, 0.4224], ["O", 0.7914, 0.0191, 0.1645], ["O", 0.9483, 0.2831, 0.8953], ["La", 0.8806, 0.2775, 0.4605], ["O", 0.2454, 0.1926, 0.5119], ["La", 0.0005, 0.4419, 0.2097], ["O", 0.793, 0.5027, 0.1236], ["O", 0.1817, 0.6177, 0.5285], ["Y", 0.4566, 0.9465, 0.4538], ["O", 0.5911, 0.9784, 0.8173], ["O", 0.0841, 0.7675, 0.0317], ["Y", 0.1435, 0.7696, 0.2134], ["O", 0.3429, 0.0071, 0.8668]]}, "structure_after_r2scan": {"lattice_angstrom": [[11.796, -0.036, 0.158], [-0.036, 11.496, 0.218], [0.158, 0.218, 11.197]], "sites_fractional": [["O", 0.9285, 0.2574, 0.2225], ["La", 0.4657, 0.8156, 0.798], ["O", 0.0098, 0.5254, 0.0011], ["O", 0.777, 0.8605, 0.6306], ["La", 0.6473, 0.59, 0.9663], ["Y", 0.6522, 0.0004, 0.6225], ["O", 0.402, 0.5485, 0.9691], ["O", 0.4208, 0.0808, 0.3201], ["La", 0.1486, 0.0156, 0.4151], ["Y", 0.9092, 0.7896, 0.7477], ["La", 0.7807, 0.2902, 0.0364], ["La", 0.7161, 0.2998, 0.7194], ["O", 0.535, 0.8304, 0.6005], ["O", 0.7578, 0.8167, 0.1424], ["La", 0.979, 0.0733, 0.1637], ["La", 0.9034, 0.7034, 0.073], ["O", 0.6512, 0.9574, 0.4035], ["La", 0.9637, 0.1035, 0.7981], ["O", 0.5518, 0.6163, 0.7644], ["O", 0.1463, 0.2022, 0.7518], ["O", 0.0382, 0.906, 0.2877], ["O", 0.2729, 0.7569, 0.8246], ["La", 0.6455, 0.7522, 0.2985], ["O", 0.5527, 0.5907, 0.1739], ["O", 0.2752, 0.8877, 0.1199], ["La", 0.4548, 0.2654, 0.504], ["La", 0.665, 0.451, 0.3009], ["O", 0.5268, 0.0375, 0.0825], ["O", 0.2756, 0.9054, 0.5391], ["Y", 0.1683, 0.7632, 0.6462], ["O", 0.3509, 0.4323, 0.5792], ["La", 0.3661, 0.5852, 0.412], ["La", 0.6721, 0.6726, 0.5984], ["O", 0.7392, 0.4278, 0.8708], ["La", 0.1538, 0.3672, 0.6199], ["O", 0.9411, 0.3602, 0.6457], ["O", 0.2122, 0.4341, 0.8167], ["La", 0.4973, 0.1395, 0.8912], ["O", 0.0912, 0.0683, 0.9863], ["O", 0.6005, 0.3143, 0.1468], ["O", 0.9747, 0.0892, 0.4319], ["O", 0.1786, 0.1216, 0.2339], ["Y", 0.1789, 0.908, 0.9327], ["La", 0.4144, 0.4094, 0.1197], ["O", 0.0553, 0.6628, 0.7772], ["O", 0.5737, 0.5808, 0.4416], ["O", 0.6985, 0.1806, 0.8858], ["O", 0.0075, 0.8091, 0.5553], ["O", 0.8437, 0.4536, 0.3842], ["La", 0.1875, 0.5952, 0.9451], ["O", 0.391, 0.3911, 0.3292], ["La", 0.9265, 0.4972, 0.8139], ["La", 0.42, 0.7398, 0.1181], ["O", 0.1927, 0.3941, 0.1216], ["O", 0.8162, 0.6781, 0.8924], ["O", 0.07, 0.3913, 0.4182], ["O", 0.1092, 0.9434, 0.7468], ["O", 0.4469, 0.7866, 0.325], ["O", 0.8845, 0.9316, 0.8829], ["La", 0.2067, 0.3034, 0.3124], ["La", 0.8714, 0.9016, 0.4427], ["O", 0.7963, 0.7175, 0.4167], ["O", 0.3562, 0.2271, 0.0236], ["La", 0.6188, 0.1193, 0.2567], ["La", 0.416, 0.4703, 0.7664], ["La", 0.964, 0.5943, 0.475], ["La", 0.7054, 0.9478, 0.9837], ["O", 0.0051, 0.6419, 0.263], ["La", 0.1581, 0.2714, 0.9571], ["O", 0.5145, 0.2976, 0.7288], ["O", 0.8516, 0.6123, 0.6522], ["O", 0.791, 0.137, 0.6318], ["La", 0.2705, 0.0624, 0.682], ["O", 0.281, 0.628, 0.2161], ["O", 0.4703, 0.0756, 0.5889], ["Y", 0.3448, 0.0614, 0.1442], ["O", 0.5653, 0.7785, 0.9722], ["O", 0.6459, 0.2662, 0.4178], ["O", 0.779, 0.0874, 0.1272], ["O", 0.9529, 0.2663, 0.9234], ["La", 0.8854, 0.2667, 0.4604], ["O", 0.244, 0.2025, 0.5068], ["La", 0.9805, 0.45, 0.1999], ["O", 0.7923, 0.5085, 0.1265], ["O", 0.1903, 0.6281, 0.5136], ["Y", 0.4493, 0.9291, 0.4536], ["O", 0.5905, 0.9774, 0.8062], ["O", 0.0945, 0.7633, 0.0405], ["Y", 0.1457, 0.7601, 0.2251], ["O", 0.3411, 0.0024, 0.867]]}, "run_times": ["r²SCAN and HSE06 on the channel's crystal in our DFT code (8 atoms): 44 s on 16 vCPUs (Intel Xeon).", "melt, quench and vibrations of the glass with PET-MAD, 6 runs (90 atoms): 1,531 to 1,682 s each on 4 vCPUs (AMD EPYC).", "r²SCAN relaxation of the glass in our DFT code, 6 runs (90 atoms): 115 to 492 s each on 16 vCPUs (AMD EPYC).", "levels of the glass in our DFT code, once with HSE06 and twice with dielectric-dependent PBE0, 6 runs (90 atoms): 257 to 524 s each on 16 vCPUs (AMD EPYC, Intel Xeon).", "melt and quench of the insulator on the channel with PET-MAD, 10 runs (214 atoms): 739 to 1,853 s each on 16 vCPUs (AMD EPYC, Intel Xeon).", "r²SCAN relaxation of the stack in our DFT code, 10 runs (214 atoms): 331 to 836 s each on 16 vCPUs (AMD EPYC, Intel Xeon)."]}